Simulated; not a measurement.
{"formula": "MnZn3Ga", "space_group": "C2/c", "property": "orbital make-up of the electronic states", "method": {"name": "r²SCAN, with Löwdin's projections of the states", "program": "our DFT code", "known_error": "In our tests on 61 crystals, our DFT code and VASP agreed within 0.05 eV on a centre and 1 point on a share nine times in ten, but another choice of orbitals often changes a share by 10 to 60% of itself, and typically moves a centre by 0.1 eV, or by 0.3 for an early metal's d and 0.7 for a metal's p."}, "notes": ["Our DFT code projects the states on free atoms' orbitals, made orthogonal by Löwdin's method, and our own script averages over energy, so counts and shares are approximate.", "A shell's centre is the mean energy of the middle 80% of its filled states, over all its element's atoms, and its marks are the means around their 10% and 90% points. Its count includes its share of the bonds, so a formally empty shell has one too.", "In our tests against measurement (in arXiv:1505.05245 and arXiv:2007.11150), r²SCAN put the d states of Zn and Cd 1.6 to 3.2 eV too high.", "Energies are from the Fermi level, and states are counted down to −12 eV, or −17 for Zn 3d, Ga 4s and Ga 4p. A shell may have gaps between its marks, so its centre is a mean and needn't be a level. Weight in a distant band can pull a mark far out, and the centre too.", "Densities of states are of both spins, and are converged to about 5%, except beside narrow peaks and in dips. Those at the Fermi level are averaged over about 0.1 eV, so beside a steep edge they take in its tail.", "The rest of the states lies in shells that aren't named, such as most elements' outer s, or in no orbital, as between the atoms. Most metals' empty p shells aren't projected on, so their neighbours' counts and shares take in part of that weight.", "The remaining notes are on the crystal's structure and ground state.", "r²SCAN can give a metal moments that are too large, or that the real one lacks, and can choose the wrong order."], "structure": {"cell": {"a": 11.979, "b": 7.876, "c": 8.262, "beta": 131.94}, "sites": [["Mn", "8f", 0.0979, 0.1276, 0.1417], ["Zn", "8f", 0.1013, 0.3731, 0.6546], ["Zn", "8f", 0.2034, 0.3789, 0.0567], ["Zn", "8f", 0.2047, 0.1278, 0.5561], ["Ga", "4e", 0, 0.367, 0.25], ["Ga", "4e", 0, 0.8876, 0.25]], "relaxed_in": "r²SCAN", "starting_structure": "a calculated one from the Alexandria database"}, "values": {"filled_shells": {"Mn 3d": {"electrons_per_atom": 5.8, "centre_eV": -2.88, "lower_mark_eV": -4.5, "upper_mark_eV": -1.0}, "Zn 3d": {"electrons_per_atom": 10.0, "centre_eV": -7.84, "lower_mark_eV": -8.4, "upper_mark_eV": -7.3}, "Ga 4s": {"electrons_per_atom": 1.6, "centre_eV": -6.93, "lower_mark_eV": -10.0, "upper_mark_eV": -2.0}, "Ga 4p": {"electrons_per_atom": 3.3, "centre_eV": -3.95, "lower_mark_eV": -8.2, "upper_mark_eV": -0.9}}, "states_at_the_fermi_level_per_eV_per_atom": 0.37, "mean_states_per_eV_per_atom_in_ranges_from_the_fermi_level": {"−1.5 to 0 eV": 0.37, "−0.3 to 0 eV": 0.32, "0 to 0.3 eV": 0.38, "0 to 1.5 eV": 0.41}, "shares_at_the_fermi_level_percent": {"Mn 3d": 41, "Ga 4p": 17, "Ga 4s": 3, "Zn 3d": 2, "the rest": 37}, "states_at_the_fermi_level_per_eV_per_atom_of_its_element": {"Mn 3d": 0.76, "Zn 3d": 0.011, "Ga 4s": 0.056, "Ga 4p": 0.32}}, "ground_state": {"method": "r²SCAN", "program": "our DFT code", "energy_above_hull_meV_per_atom": 75, "magnetic_order": "antiferromagnetic"}, "notes_on_the_results": {"notes": ["Within 1.5 eV of the Fermi level the density of states, per eV and atom and averaged over about 0.1 eV, is highest (0.47) at +1.30 eV. Within 1.5 eV of the Fermi level it is lowest (0.30) at −0.25 eV."]}, "run_times": {"this_property": ["Our DFT code, r²SCAN single point with density of states (40 atoms, 100 k-points, 576-point k-mesh for the density of states, spin-polarised): 12 min on 16 vCPUs (Intel Xeon)."]}}